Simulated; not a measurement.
{"property": "binding energies and charge levels of a defect pair", "host": "α-Al₂O₃", "formula": "Al2O3", "space_group": "R-3c", "defect": "F on a site of O next to Ge on a site of Al", "symbol": "F_O–Ge_Al", "method": "The defects' values and the gaps are calculated by DFT, and not measured. The main ones are the hybrid HSE06's, with PBE0's and r²SCAN's beside them where those were obtained. The program is the DFT code, a plane-wave PAW code, at 420 eV, with one mean-value k-point in each supercell. In every functional the cell is held at r²SCAN's lattice, and the host's sites and the distances between them are r²SCAN's. At each charge r²SCAN relaxed many starts in the small cell (sites, bonds made or broken, spins and random moves), and the best of those in the main cell. HSE06 then relaxed the best few at the charges that might be stable, with further starts where a carrier might settle on one atom. PBE0, whose gap is wider, relaxed HSE06's lowest states again. Charged cells have Kumagai and Oba's correction (Phys. Rev. B 89, 195205), by our own code, with the static permittivity. Band edges are the perfect crystal's in the same functional, a hybrid's from a coarse mesh plus r²SCAN's change to a fine one, and they aren't shifted to the measured gap. As a check of the size, r²SCAN's lowest structures were relaxed again in the large cell. There is no spin–orbit coupling, dispersion term or vibrational energy. Each run's spin is collinear and fixed. Open shells with no net spin were tried only on dangling bonds in a covalent crystal, or where some moments had turned over by themselves. Holes on separate anions were mostly tried only with parallel spins, so their net spin is undecided.", "known_error": "Against 60 measured levels of pairs, most of them in Si and none a deep one in an oxide, this method's HSE06 missed by 0.09 eV on average and by at most 0.42, so close levels or spins may be in the wrong order, and 14 of the 60 came out metastable or at or beyond a band's edge. Against 18 measured binding energies HSE06 missed by 0.21 eV on average and by at most 0.74, nearly always binding too strongly. Other functionals' values weren't checked against measurements. Levels in wide-gap oxides and nitrides are probably less sure, since they move with the share of exact exchange. The large cell moved about 95% of r²SCAN's levels and bindings by 0.09 eV or less, though it tends to move a layered host's further. Searching 61 defects again, with three times the random moves, found a lower state in HSE06 for 5 of them, by 0.2 to 0.5 eV, and at 7 of 183 stable charges.", "definitions": "The two parts are nearest neighbours of their kinds of site, and an interstitial lies beside its partner or on an atom beside it. A binding energy is the separate parts' energy less the pair's, so it's positive where they attract. At a fixed charge the parts share it in the cheapest way that their counted states allow, which may leave a hole (h⁺) or an electron (e⁻) to the crystal. At a given Fermi level each has its own stable charge, and electrons come and go at that level. A neutral defect is the lowest of its neutral state and its charged ones with their carriers given to the crystal, at the band's edge or self-trapped. Each charge has the lowest sites, shape and spin that were found for it, so a level may join states on unlike sites. Levels are thermodynamic. Stable charges, structures and unlabelled values are HSE06's. A level at or just beyond an edge is of a localised state, and may lie inside the real gap, above all where HSE06's is too narrow. Another functional's values are for the same charges, from its own valence band, and may lie outside its own gap. They're left out where no such state was obtained in it, or its lowest isn't counted. A state isn't counted if a carrier has over 30% of its weight spread on the far half of the atoms, so shallow, hydrogen-like levels are missing, and such a donor or acceptor shows as charged across the gap. Nor is one in which the host breaks down at an extreme charge, by joining its anions with more holes than the parts bring or by further atoms leaving their sites, though most that have a milder charge's shape do count, as do most pairs with v_O at +2. Such states weren't searched in full. A state's energy is its cell's less the perfect cell's, with its electrons exchanged at the valence band's top and no reservoir for its atoms. Its nearest atoms are in Å from its middle. An atom's moment is the spin in its share of the cell, which can be a neighbour's dangling bond's. A small v is a vacancy.", "notes_with_values_in_HSE06_unless_they_name_another_method": ["Some of these results are doubtful; see the notes after them."], "band_gap_eV": {"HSE06": 8.11, "PBE0": 8.86, "r2SCAN": 7.14}, "binding_energies": {"at_fixed_charge": [{"reaction": "F_O(+1) + Ge_Al(+1) → F_O–Ge_Al(+2)", "binding_eV": {"HSE06": -0.63, "PBE0": -0.63, "r2SCAN": -0.63, "r2SCAN_in_the_large_cell": -0.62}}, {"reaction": "F_O(+1) + Ge_Al(-1) → F_O–Ge_Al(0)", "binding_eV": {"HSE06": 1.37, "PBE0": 1.37, "r2SCAN": 1.4, "r2SCAN_in_the_large_cell": 1.41}}, {"reaction": "F_O(-1) + Ge_Al(-2) → F_O–Ge_Al(-3)", "binding_eV": {"HSE06": 2.15, "PBE0": 2.14, "r2SCAN": 2.25, "r2SCAN_in_the_large_cell": 2.3}}, {"reaction": "F_O(-1) + Ge_Al(-3) → F_O–Ge_Al(-4)", "binding_eV": {"HSE06": 2.51, "PBE0": 2.51, "r2SCAN": 2.63, "r2SCAN_in_the_large_cell": 2.74}}], "by_fermi_level_in_HSE06": [{"fermi_level": "the valence band's top", "reaction": "F_O(+1) + Ge_Al(+1) → F_O–Ge_Al(+2)", "binding_eV": {"HSE06": -0.63}}, {"fermi_level": "mid-gap", "reaction": "F_O(+1) + Ge_Al(+1) → F_O–Ge_Al(+2)", "binding_eV": {"HSE06": -0.63}}, {"fermi_level": "the conduction band's bottom", "reaction": "F_O(-1) + Ge_Al(-3) → F_O–Ge_Al(-4)", "binding_eV": {"HSE06": 2.51}}], "between_neutral_defects_in_HSE06": {"binding_eV": {"HSE06": 4.15}, "with_their_carriers_in_the_crystal": []}, "further_apart_in_r2SCAN": {"charge": 2, "about": "Some pairings beyond nearest neighbours, on the nearest pair's kinds of site, each relaxed once at its spin, with no search. A negative energy means that it's bound more strongly.", "pairings": [{"sites_apart_Å": 3.22, "energy_above_the_nearest_pair_eV": {"r2SCAN": -0.23}}, {"sites_apart_Å": 3.43, "energy_above_the_nearest_pair_eV": {"r2SCAN": -0.25}}, {"sites_apart_Å": 3.56, "energy_above_the_nearest_pair_eV": {"r2SCAN": -0.27}}, {"sites_apart_Å": 3.86, "energy_above_the_nearest_pair_eV": {"r2SCAN": -0.23}}, {"sites_apart_Å": 4.16, "energy_above_the_nearest_pair_eV": {"r2SCAN": -0.21}}, {"sites_apart_Å": 4.33, "energy_above_the_nearest_pair_eV": {"r2SCAN": -0.28}}]}}, "stable_charges_in_HSE06": [2, 0, -3, -4], "charge_transition_levels": [{"transition": "(+2/0)", "above_valence_band_eV": {"HSE06": 4.6, "PBE0": 4.99, "r2SCAN": 3.8, "r2SCAN_in_the_large_cell": 3.8}, "below_conduction_band_in_HSE06_eV": 3.5}, {"transition": "(0/-3)", "above_valence_band_eV": {"HSE06": 7.35, "PBE0": 7.74, "r2SCAN": 6.57, "r2SCAN_in_the_large_cell": 6.55}, "below_conduction_band_in_HSE06_eV": 0.75}, {"transition": "(-3/-4)", "above_valence_band_eV": {"HSE06": 7.42, "PBE0": 7.8, "r2SCAN": 6.7, "r2SCAN_in_the_large_cell": 6.62}, "below_conduction_band_in_HSE06_eV": 0.69}], "levels_of_metastable_charges_between": [{"transition": "(+2/+1)", "above_valence_band_eV": {"HSE06": 4.86, "r2SCAN": 4.0}, "below_conduction_band_in_HSE06_eV": 3.24}, {"transition": "(+1/0)", "above_valence_band_eV": {"HSE06": 4.34, "r2SCAN": 3.6}, "below_conduction_band_in_HSE06_eV": 3.76}, {"transition": "(0/-1)", "above_valence_band_eV": {"HSE06": 7.53, "r2SCAN": 6.71}, "below_conduction_band_in_HSE06_eV": 0.57}, {"transition": "(-1/-2)", "above_valence_band_eV": {"HSE06": 7.2, "r2SCAN": 6.49}, "below_conduction_band_in_HSE06_eV": 0.91}, {"transition": "(-2/-3)", "above_valence_band_eV": {"HSE06": 7.33, "PBE0": 7.72, "r2SCAN": 6.5, "r2SCAN_in_the_large_cell": 6.47}, "below_conduction_band_in_HSE06_eV": 0.78}], "parts_alone": {"F_O": {"stable_charges_in_HSE06": [1, -1], "charge_transition_levels": [{"transition": "(+1/-1)", "above_valence_band_eV": {"HSE06": 7.52, "PBE0": 7.9, "r2SCAN": 6.78, "r2SCAN_in_the_large_cell": 6.79}, "below_conduction_band_in_HSE06_eV": 0.59}], "levels_of_metastable_charges_between": [{"transition": "(+1/0)", "above_valence_band_eV": {"HSE06": 8.04, "PBE0": 8.44, "r2SCAN": 7.26, "r2SCAN_in_the_large_cell": 7.25}, "below_conduction_band_in_HSE06_eV": 0.06}, {"transition": "(0/-1)", "above_valence_band_eV": {"HSE06": 7.0, "PBE0": 7.37, "r2SCAN": 6.31, "r2SCAN_in_the_large_cell": 6.32}, "below_conduction_band_in_HSE06_eV": 1.11}]}, "Ge_Al": {"stable_charges_in_HSE06": [1, -1, -3], "charge_transition_levels": [{"transition": "(+1/-1)", "above_valence_band_eV": {"HSE06": 5.6, "PBE0": 5.98, "r2SCAN": 4.81, "r2SCAN_in_the_large_cell": 4.81}, "below_conduction_band_in_HSE06_eV": 2.51}, {"transition": "(-1/-3)", "above_valence_band_eV": {"HSE06": 7.79, "PBE0": 8.18, "r2SCAN": 7.04, "r2SCAN_in_the_large_cell": 7.02}, "below_conduction_band_in_HSE06_eV": 0.31}], "levels_of_metastable_charges_between": [{"transition": "(+1/0)", "above_valence_band_eV": {"HSE06": 5.94, "PBE0": 6.32, "r2SCAN": 5.1, "r2SCAN_in_the_large_cell": 5.09}, "below_conduction_band_in_HSE06_eV": 2.17}, {"transition": "(0/-1)", "above_valence_band_eV": {"HSE06": 5.26, "PBE0": 5.64, "r2SCAN": 4.53, "r2SCAN_in_the_large_cell": 4.52}, "below_conduction_band_in_HSE06_eV": 2.84}, {"transition": "(-1/-2)", "above_valence_band_eV": {"HSE06": 7.81, "PBE0": 8.19, "r2SCAN": 6.99, "r2SCAN_in_the_large_cell": 6.98}, "below_conduction_band_in_HSE06_eV": 0.3}, {"transition": "(-2/-3)", "above_valence_band_eV": {"HSE06": 7.78, "PBE0": 8.16, "r2SCAN": 7.09, "r2SCAN_in_the_large_cell": 7.06}, "below_conduction_band_in_HSE06_eV": 0.33}]}}, "states": [{"method": "HSE06", "charge": 2, "stable_for_fermi_levels_eV": [0.0, 4.6], "net_spin_μB": 0, "structure": "One F lies on a 4-fold site of O, with 3 Al at 1.94 to 2.21 Å and 1 Ge at 2.24 Å. One Ge lies on a 6-fold site of Al, with 5 O at 1.77 to 1.93 Å and 1 F at 2.24 Å. Those two atoms are 2.24 Å apart.", "energy_eV": {"HSE06": -4000.462}, "of_which_Kumagai_Oba_correction_eV": 0.804, "nearest_atoms": ["F -0.86 0.00 -0.72", "Ge 0.86 0.00 0.72", "O 2.45 -0.08 1.49", "O 0.00 1.44 1.42", "O -0.15 -1.34 1.42", "O 1.44 -1.20 -0.67", "O 1.41 1.23 -0.68", "Al -1.74 -1.46 0.22", "Al -1.72 1.48 -1.62", "Al 0.82 0.02 -2.14"], "next_state_found": {"method": "HSE06", "higher_by_eV": {"HSE06": 0.21}, "net_spin_μB": 0, "structure": "One Ge lies on a 6-fold site of Al, with 5 O at 1.82 to 1.92 Å and 1 F at 2.01 Å. One F lies on a 4-fold site of O, with 3 Al at 1.94 to 2.19 Å and 1 Ge at 2.01 Å. Those two atoms are 2.01 Å apart."}}, {"method": "HSE06", "charge": 1, "stable_for_fermi_levels_eV": null, "net_spin_μB": 1, "structure": "One Ge lies on a 6-fold site of Al, with 5 O at 1.88 to 2.12 Å and 1 F at 2.30 Å. One F lies 0.31 Å from a 4-fold site of O, with 3 Al at 1.82 to 2.11 Å, 1 Ge at 2.30 Å and 1 O at 2.35 Å. Those two atoms are 2.30 Å apart. Its largest moments, in μB, are 0.43 on Ge, 0.12 on O, 0.11 on O and 0.10 on F.", "energy_eV": {"HSE06": -3995.6}, "of_which_Kumagai_Oba_correction_eV": 0.233}, {"method": "HSE06", "charge": 0, "stable_for_fermi_levels_eV": [4.6, 7.35], "net_spin_μB": 0, "structure": "One Ge lies on a 6-fold site of Al, with 5 O at 1.96 to 2.34 Å and 1 F at 2.34 Å. One F lies 0.48 Å from a 4-fold site of O, with 3 Al at 1.79 to 2.09 Å and 1 O at 2.26 Å. Those two atoms are 2.34 Å apart.", "energy_eV": {"HSE06": -3991.256}, "of_which_Kumagai_Oba_correction_eV": 0, "nearest_atoms": ["Ge 0.57 0.95 -0.36", "F -0.57 -0.95 0.36", "Al 0.59 -2.02 1.20", "Al -1.94 -0.58 1.64", "O 2.42 0.79 0.27", "O -0.29 2.61 0.29", "O 1.23 2.16 -1.88", "Al -1.93 -0.49 -1.16", "O -2.67 -1.79 0.26", "O 1.33 -0.45 -2.02", "O -1.05 0.82 -2.05", "O -0.95 -1.92 2.48", "O -0.21 -3.42 0.29", "O -1.14 -1.99 -1.88", "O -2.53 0.71 0.24"]}, {"method": "HSE06", "charge": -1, "stable_for_fermi_levels_eV": null, "net_spin_μB": 1, "structure": "One F lies 0.59 Å from a 4-fold site of O, with 3 Al at 1.80 to 2.02 Å, 1 O at 2.23 Å and 1 Ge at 2.24 Å. One Ge lies 0.71 Å from a 6-fold site of Al, with 2 O at 1.94 Å and 1 F at 2.24 Å. Those two atoms are 2.24 Å apart. Its largest moments, in μB, are 0.54 on Ge.", "energy_eV": {"HSE06": -3983.724}, "of_which_Kumagai_Oba_correction_eV": 0.088}, {"method": "HSE06", "charge": -2, "stable_for_fermi_levels_eV": null, "net_spin_μB": 0, "structure": "One Ge lies 0.72 Å from a 6-fold site of Al, with 3 O at 2.00 to 2.49 Å and 1 F at 2.14 Å. One F lies between the sites, with 1 Al at 1.71 Å, 1 Ge at 2.14 Å and 1 O at 2.22 Å. A 4-fold site of O is empty, 1.34 Å from the Ge and 1.22 Å from the F. Those two atoms are 2.14 Å apart.", "energy_eV": {"HSE06": -3976.525}, "of_which_Kumagai_Oba_correction_eV": 0.51}, {"method": "HSE06", "charge": -3, "stable_for_fermi_levels_eV": [7.35, 7.42], "net_spin_μB": 1, "structure": "One F lies between the sites, with 1 Al at 1.68 Å and 1 Ge at 2.06 Å. One Ge lies between the sites, with 1 F at 2.06 Å, 3 O at 2.06 to 2.65 Å and 3 Al at 2.49 to 2.54 Å. A 6-fold site of Al is empty, 2.35 Å from the F and 1.08 Å from the Ge. A 4-fold site of O is empty, 1.24 Å from the F and 1.12 Å from the Ge. The two empty sites are 1.86 Å apart. Those two atoms are 2.06 Å apart. Its largest moments, in μB, are 0.47 on Ge and 0.15 on Al.", "energy_eV": {"HSE06": -3969.197}, "of_which_Kumagai_Oba_correction_eV": 1.22, "nearest_atoms": ["F 0.14 -1.30 -0.19", "Ge -0.07 0.66 0.38", "Al 0.61 -1.96 1.28", "Al -1.91 -0.20 -1.05", "Al -2.02 -0.33 1.61", "O -0.49 2.68 0.39", "O 1.17 2.35 -1.97", "O 2.39 0.82 0.34", "O 1.27 -0.31 -2.05", "O -0.32 -3.41 0.41", "O 2.28 -1.73 0.43", "O -1.19 1.02 -2.12", "O -1.29 -1.85 -1.90", "Al 0.41 1.02 -3.02", "O -2.68 -1.62 0.34", "Al 0.38 0.87 2.87", "Al 0.41 -1.73 -2.68", "O -0.98 -1.76 2.46"], "next_state_found": {"method": "HSE06", "higher_by_eV": {"HSE06": 0.09}, "net_spin_μB": 1, "structure": "One Ge lies between the sites, with 1 F at 2.09 Å, 4 O at 2.15 to 2.70 Å and 3 Al at 2.49 to 2.68 Å. One F lies between the sites, with 1 Al at 1.72 Å, 1 Ge at 2.09 Å and 2 O at 2.21 to 2.22 Å. A 6-fold site of Al is empty, 1.03 Å from the Ge and 2.41 Å from the F. A 4-fold site of O is empty, 1.06 Å from the Ge and 1.38 Å from the F. The two empty sites are 1.86 Å apart. Those two atoms are 2.09 Å apart. Its largest moments, in μB, are 0.46 on Ge and 0.10 on Al."}}, {"method": "HSE06", "charge": -4, "stable_for_fermi_levels_eV": [7.42, 8.11], "net_spin_μB": 0, "structure": "One F lies between the sites, with 1 Al at 1.70 Å, 1 Ge at 2.02 Å and 2 O at 2.22 Å. One Ge lies 0.93 Å from a 6-fold site of Al, with 1 F at 2.02 Å, 6 O at 2.27 to 2.86 Å and 4 Al at 2.34 to 2.77 Å. A 4-fold site of O is empty, 1.43 Å from the F and 1.02 Å from the Ge. Those two atoms are 2.02 Å apart. Of the host's other atoms, these have drawn apart: O–Al from 1.97 to 2.66 Å, Al–O from 1.97 to 2.84 Å and Al–O from 1.97 to 2.88 Å.", "energy_eV": {"HSE06": -3961.779}, "of_which_Kumagai_Oba_correction_eV": 2.277, "nearest_atoms": ["F -1.04 0.18 -0.36", "Ge 0.81 -0.50 0.07", "Al -1.62 0.17 1.24", "Al 0.95 1.59 1.52", "Al 1.09 1.49 -1.16", "O -2.33 -1.44 0.41", "O -2.47 1.71 0.38", "O 2.94 -1.23 0.36", "O -0.66 1.76 -1.96", "Al 0.85 -1.04 2.35", "O -0.62 -1.28 -2.15", "Al -1.40 0.21 -2.72", "O -3.08 0.10 -1.87", "O 0.22 2.89 0.30", "O -0.22 -2.85 0.32"], "next_state_found": {"method": "HSE06", "higher_by_eV": {"HSE06": 0.4}, "net_spin_μB": 0, "structure": "One F lies between the sites, with 3 Al at 1.80 to 2.31 Å and 5 O at 2.20 to 2.28 Å. One Ge lies 0.83 Å from a 4-fold site of O, with 4 Al at 2.35 to 2.95 Å, 7 O at 2.45 to 2.95 Å and 1 F at 2.76 Å. A 6-fold site of Al is empty, 2.55 Å from the F and 1.04 Å from the Ge. Those two atoms are 2.76 Å apart."}}, {"method": "HSE06", "charge": -5, "stable_for_fermi_levels_eV": null, "net_spin_μB": 1, "structure": "One F lies between the sites, with 2 Al at 1.82 to 1.85 Å, 5 O at 2.18 to 2.28 Å and 1 Ge at 2.31 Å. One Ge lies 0.77 Å from a 4-fold site of O, with 4 Al at 2.29 to 2.44 Å, 1 F at 2.31 Å and 6 O at 2.56 to 2.85 Å. A 6-fold site of Al is empty, 2.78 Å from the F and 1.14 Å from the Ge. Those two atoms are 2.31 Å apart. Of the host's other atoms, these have drawn apart: O–Al from 1.97 to 2.77 Å, Al–O from 1.97 to 2.90 Å and Al–O from 1.97 to 2.91 Å. Its largest moments, in μB, are 0.41 on Ge and 0.13 on Al.", "energy_eV": {"HSE06": -3953.401}, "of_which_Kumagai_Oba_correction_eV": 3.613}], "search": {"charges_tried": [-6, -5, -4, -3, -2, -1, 0, 1, 2], "r2SCAN_relaxations_in_the_small_cell": 551, "r2SCAN_relaxations_in_the_main_cell": 62, "HSE06_relaxations": 30}, "host_crystal": {"lattice": "relaxed in r²SCAN", "primitive_cell_Å": ["-4.7587 0.0000 0.0000", "2.3794 -4.1212 0.0000", "-2.3794 1.3737 4.3315"], "atoms_Å": ["Al -4.7587 0.0000 1.9243", "Al 0.0000 -2.7474 2.4072", "Al -2.3794 -1.3737 0.2415", "Al -2.3794 -1.3737 4.0901", "O -3.3008 0.0000 3.2487", "O -1.4579 -2.7474 1.0829", "O -3.1083 -2.8586 3.2487", "O -1.6504 0.1112 1.0829", "O -0.7289 -1.2626 3.2487", "O -4.0298 -1.4849 1.0829"], "static_permittivity_in_r2SCAN_xx_yy_zz": [9.3, 9.3, 11.3], "supercells": {"small": {"atoms": 80, "nearest_image_Å": 9.5}, "main": {"atoms": 190, "nearest_image_Å": 12.7, "matrix": [[-2, -3, -1], [0, 2, -1], [3, 0, -1]], "k_point": [0.23, -0.23, -0.25]}, "large": {"atoms": 380, "nearest_image_Å": 16.1}}}, "notes_on_the_results": {"notes_with_values_in_HSE06_unless_they_name_another_method": ["F_O–Ge_Al(-3) has more electrons than such parts usually hold, near the conduction band, so some may be the host's own.", "F_O–Ge_Al(-4) has more electrons than such parts usually hold, near the conduction band, so some may be the host's own.", "Ge_Al(-3) has more electrons than such parts usually hold, near the conduction band, so some may be the host's own."]}, "run_times": ["search of many r²SCAN relaxations, four at a time, in the small cell, 13 runs (80 atoms): 509 to 1,558 s each on 16 vCPUs (AMD EPYC, Intel Xeon).", "r²SCAN relaxation, in the main cell, 69 runs: 32 to 277 s each on 8 vCPUs (AMD EPYC, Intel Xeon).", "HSE06 band edges, in the primitive cell (10 atoms): 9 s on 32 vCPUs (AMD EPYC).", "r²SCAN band edges, in the primitive cell, 2 runs (10 atoms): 8 to 29 s each on 32 vCPUs (AMD EPYC).", "HSE06 relaxation, in the main cell, 31 runs: 5 to 16 s each on one H100.", "r²SCAN relaxation, in the large cell: 32 s on 32 vCPUs (AMD EPYC).", "r²SCAN relaxation, in the large cell, 5 runs: 6 to 9 s each on one H100.", "PBE0 relaxation, in the main cell, 6 runs: 5 to 9 s each on one H100.", "PBE0 band edges, in the primitive cell (10 atoms): 10 s on 32 vCPUs (AMD EPYC)."]}